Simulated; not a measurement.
{"formula": "Tl2CeScSe4", "space_group": "P2/m", "property": "band gap", "method": {"name": "HSE06, without phonons or spin–orbit coupling", "program": "dft", "known_error": "We have no test on such magnets, and in our tests on 44 magnetic insulators of 3d metals HSE06 missed the measured gap by 0.7 eV on average."}, "notes": ["The least direct gap is taken within one spin.", "Spin–orbit coupling, which is left out, may narrow this gap.", "In our tests on 202 insulators with thallium, it took 0.15 eV off the gap in the median, and up to 1.0.", "HSE06 with spin–orbit coupling isn't set up here for magnets.", "Coordinates of k are in the reciprocal axes of the conventional cell.", "The remaining notes are on the crystal's structure and ground state.", "r²SCAN leaves the 4f electron of trivalent Ce at the Fermi level, which can make an insulator a metal. A partly filled 4f shell has several states in r²SCAN, and a calculation can end in one that is up to 0.1 eV per atom above the lowest.", "r²SCAN+rVV10 can choose the wrong magnetic order, or give one to a crystal that really has none."], "caution": "The crystal's structure or ground state is in some doubt; see the notes after the results.", "structure": {"cell": {"a": 7.178, "b": 4.129, "c": 8, "beta": 107.09}, "sites": [["Tl", "1a", 0, 0, 0], ["Tl", "1e", 0.5, 0.5, 0], ["Ce", "1f", 0, 0.5, 0.5], ["Sc", "1g", 0.5, 0, 0.5], ["Se", "2m", 0.2568, 0, 0.7083], ["Se", "2n", 0.2855, 0.5, 0.3005]], "relaxed_in": "r²SCAN+rVV10", "starting_structure": "a calculated one from the Alexandria database"}, "values": {"band_gap_eV": 1.4, "gap_type": "between opposite spins", "valence_top_at": "zone-boundary point k = (0, 0, 0.5)", "conduction_bottom_at": "zone-boundary point k = (0.5, 0.5, 0)", "least_direct_gap_eV": 1.61, "least_direct_gap_at": "zone-boundary point k = (0, 0, 0.5)", "band_gap_with_spin_orbit_eV": null}, "ground_state": {"method": "r²SCAN+rVV10", "program": "dft", "energy_above_hull_meV_per_atom": 27, "band_gap_eV": 0.59, "magnetic_order": "ferromagnetic", "kind_of_order_is_decided_in_this_method": false}, "notes_on_the_results": {"notes": ["The valence top is in the minority spin, and the conduction bottom in the other.", "The remaining notes are on the crystal's structure and ground state.", "The magnetic order is undecided, since the lowest states are too close to rank with confidence.", "The magnetic order is in doubt, since the runs that ranked the orders may have filled the orbitals differently."]}, "run_times": {"this_property": ["HSE06 single point with band energies (8 atoms, 45 k-points, bands at 8 k-points, spin-polarised): 17 min on 16 vCPUs (Intel Xeon)."]}}